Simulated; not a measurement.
{"formula": "P4S3", "space_group": "Pnma", "property": "relaxed structure and ground state", "method": {"name": "PBEsol", "program": "VASP 6.6.1", "in_general": "The crystal is relaxed with density functional theory in VASP, a plane-wave PAW code, using PBEsol, a GGA functional, with spin. DFT starts from a learned potential's guess (PET-MAD or PET-OMat) where that lies near the starting structure, and from the starting structure too where the guess goes far. A few collinear magnetic orders are tried wherever a moment survives, and the relaxation keeps the starting symmetry unless such an order lowers it. All this is at 0 K, for perfectly ordered crystals, without zero-point energy, spin–orbit coupling, a Hubbard U or long-range dispersion forces. VASP gives the energies, forces and stresses, and our own optimiser moves the atoms and the cell, with the stress corrected for the finite cutoff."}, "caution": "Some of these results are doubtful; see the notes after them.", "values": {"volume_Å3_per_atom": 24.58, "density_g_per_cm3": 2.12, "formation_energy_eV_per_atom": -0.127, "band_gap_eV": 2.29, "least_direct_gap_eV": 2.32, "magnetic_order": "none"}, "structure": {"cell": {"a": 10.277, "b": 9.416, "c": 14.223}, "sites": [["P", "4c", 0.0216, 0.25, 0.0087], ["P", "4c", 0.0726, 0.25, 0.2377], ["P", "4c", 0.2047, 0.25, 0.6887], ["P", "4c", 0.4643, 0.25, 0.9662], ["P", "8d", 0.0325, 0.1309, 0.7462], ["P", "8d", 0.2328, 0.1303, 0.1646], ["S", "4c", 0.1696, 0.25, 0.5433], ["S", "4c", 0.4217, 0.25, 0.3611], ["S", "8d", 0.075, 0.5788, 0.374], ["S", "8d", 0.1509, 0.0795, 0.034]], "relaxed_in": "PBEsol", "starting_structure": "a calculated one from the Materials Project", "before_relaxation": {"space_group": "Pnma", "cell": {"a": 10.702, "b": 9.864, "c": 14.258}, "sites": [["P", "4c", 0.0228, 0.25, 0.0097], ["P", "4c", 0.0797, 0.25, 0.2358], ["P", "4c", 0.208, 0.25, 0.6789], ["P", "4c", 0.4683, 0.25, 0.965], ["P", "8d", 0.048, 0.137, 0.7428], ["P", "8d", 0.2301, 0.1366, 0.16], ["S", "4c", 0.1651, 0.25, 0.5357], ["S", "4c", 0.4315, 0.25, 0.3595], ["S", "8d", 0.0634, 0.5868, 0.3724], ["S", "8d", 0.1475, 0.0875, 0.0318]]}}, "notes_on_the_results": {"notes": ["Relaxed P₄S₃: space group Pnma, 56 atoms in the primitive cell, 24.58 Å³ per atom, 2.12 g/cm³", "Neighbours: P1 and P4 have 3 S at 2.11 to 2.12 Å. P2, P3, P5 and P6 have 1 S at 2.09 to 2.10 Å and 2 P at 2.24 to 2.25 Å. S1, S2, S3 and S4 have 2 P at 2.09 to 2.12 Å (103 to 104° apart).", "The strongest bonds, judged by their lengths, form separate P₄S₃ groups, and the shortest contact between those is S–S at 3.58 Å.", "DFT ends in this structure from a learned potential's guess. From the starting structure it ends in a similar one, which isn't clearly lower.", "Formation energy: −0.127 eV per atom, from black P (space group Cmce; measured enthalpies usually start from red P or else from white P, which lies higher) and orthorhombic S₈ (space group Fddd).", "Magnetism: no moments survive from a start with parallel spins.", "Band gap (PBEsol): 2.29 eV, indirect, from Γ to a point near k = (0, 0.25, 0). At their nearest, the two edges' k-points lie 0.17 Å⁻¹ apart. The least direct gap is 2.32 eV, at Γ. Here k is in the reciprocal axes of the conventional cell."]}, "run_times": {"this_calculation": ["The learned potential PET-MAD, first guess at the structure, which DFT may not use (56 atoms): 13 s on 4 vCPUs (Intel Xeon).", "VASP, PBEsol single point, 2 runs (56 atoms, 4 k-points, spin-polarised, light settings): 2.4 to 3.5 min each on 32 vCPUs.", "The learned potential PET-OMat, finite-difference Hessian to precondition DFT's relaxation, 5 runs (56 atoms): 11 to 14 s each on 4 vCPUs (Intel Xeon), summing to 60 s.", "VASP, PBEsol relaxation, 5 runs (56 atoms): from 5.9 min (4 k-points, 3 steps) to 21 min (24 k-points, 3 steps) on 32 vCPUs, summing to 63 min.", "VASP, PBEsol single point with band energies (56 atoms, 8 k-points, bands at 44 k-points): 19 min on 32 vCPUs (Intel Xeon).", "Together these used 47 vCPU-hours."]}}